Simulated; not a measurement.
{"formula": "Ru2O5", "space_group": "C2/c", "property": "magnetic moments under pressure", "method": {"name": "r²SCAN, from cells of slightly less and more volume with the shape and atoms relaxed, at 0 K", "program": "dft", "known_error": "In our tests of r²SCAN on three strongly magnetic metals, the net moment's fall with pressure was within 12% of the measured one in two of them, but three times too small in YFe₂, and in 29 crystals whose d ln m/d ln V was 1 or more, another meta-GGA found no magnetic order in half, and typically differed by a factor of two in the rest."}, "notes": ["The remaining notes are on the crystal's structure and ground state.", "Without a U, r²SCAN can turn an insulating oxide or halide with moments into a metal.", "r²SCAN can give a metal moments that are too large, or that the real one lacks, and can choose the wrong order."], "caution": "The crystal's structure or ground state is in some doubt; see the notes after the results.", "structure": {"cell": {"a": 12.233, "b": 4.71, "c": 5.26, "beta": 102.38}, "sites": [["Ru", "8f", 0.1407, 0.2443, 0.2817], ["O", "4e", 0, 0.413, 0.25], ["O", "8f", 0.1019, 0.0674, 0.9633], ["O", "8f", 0.201, 0.4179, 0.6335]], "relaxed_in": "r²SCAN", "starting_structure": "a calculated one from the Alexandria database"}, "values": {"log_moment_slope_with_log_volume": 0.9, "hydrostatic_bulk_modulus_GPa": 170}, "ground_state": {"method": "r²SCAN", "program": "dft", "energy_above_hull_meV_per_atom": 0, "magnetic_order": "antiferromagnetic"}, "notes_on_the_results": {"notes": ["With 2% less and more volume (steps of 0.02 in ln V), and the shape and atoms relaxed, in the same magnetic order, the pressure changes by +3.54 and −3.24 GPa, which is a bulk modulus of 170 GPa. Each 1% of volume changes a by 0.27%, b by 0.34% and c by 0.37%, and the angles too.", "The integral of the spin density's size, which is 0.45 μB per atom, changes by −1.83% when squeezed and by +1.79% when stretched, so d ln m/d ln V is 0.90.", "The remaining notes are on the crystal's structure and ground state.", "The ground state leaves out spin–orbit coupling, which is strong on Ru, and can change or remove the moments, and with them the order and any gap."]}, "run_times": {"this_property": ["r²SCAN relaxation in a fixed cell, 7 runs (14 atoms, 672 k-points, spin-polarised): from 48 s (2 steps) to 1.9 min (5 steps) on 16 vCPUs (AMD EPYC), summing to 9.6 min."]}}